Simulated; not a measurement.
{"formula": "Na2SrHgBr6", "space_group": "R3", "property": "refractive index and optical absorption", "method": {"name": "r²SCAN+rVV10 by independent particles, moved to HSE06's gap, without excitons, local fields, phonons or spin–orbit coupling", "program": "dft", "known_error": "In our tests on 54 crystals with direct gaps over 1.2 eV, it missed the refractive index measured below the gap by 3% on average, while Abbe numbers were about a quarter too high, and absorption near the edge was often only half the measured."}, "notes": ["If p, d or f levels of Hg form a band edge, spin–orbit coupling mixes them, which can brighten a weak or forbidden transition, though not one that parity forbids.", "The onsets share the error of HSE06's gap. In our tests on 150 semiconductors to which it gave 1 to 4 eV, HSE06 missed the measured gap by 0.3 eV on average, and was up to about 1 eV too narrow in ionic ones.", "The remaining notes are on the crystal's structure and ground state.", "The gap of a halide in r²SCAN+rVV10 is typically 25 to 35% too narrow, by our tests."], "caution": "Some of these results are doubtful; see the notes after them.", "structure": {"cell": {"a": 7.338, "c": 19.848}, "sites": [["Na", "3a", 0, 0, 0], ["Na", "3a", 0, 0, 0.4978], ["Sr", "3a", 0, 0, 0.1964], ["Hg", "3a", 0, 0, 0.6937], ["Br", "9b", 0.0131, 0.7079, 0.5989], ["Br", "9b", 0.0202, 0.3419, 0.7612]], "relaxed_in": "r²SCAN+rVV10", "starting_structure": "a calculated one from the Alexandria database"}, "values": {"refractive_index_at_long_wavelengths": 1.86, "electronic_permittivity": 3.44, "refractive_index_at_589_nm": 1.92, "refractive_index_at_589_nm_by_polarisation": {"across c": 1.92, "along c": 1.91}, "birefringence_at_long_wavelengths": 0.01, "birefringence_at_589_nm": 0.01, "abbe_number": 18, "onset_of_direct_absorption_at_1_per_μm_eV": 3.63, "onset_above_band_gap_eV": 0.15, "onset_of_direct_absorption_at_10_per_μm_eV": 3.86, "direct_absorption_at_589_nm_per_μm": 0, "efficiency_of_an_ideal_solar_cell_0.5_μm_thick_by_direct_absorption_percent": 0.8}, "ground_state": {"method": "r²SCAN+rVV10", "program": "dft", "energy_above_hull_meV_per_atom": 56, "magnetic_order": "none"}, "notes_on_the_results": {"notes": ["Every transition is moved up by 0.70 eV, which makes the least direct gap 3.56 eV, as in HSE06. The band gap in HSE06 is 3.48 eV, and without phonons nothing is absorbed between the two.", "The transition across r²SCAN+rVV10's least direct gap, at Γ, is weak: its Kane energy 2|p|²/m is 0.23 eV, as a mean over polarisations (0.34 across c and 0.00 along c). That is summed over the 2 transitions within about 0.03 eV of the lowest. The first transition at that point whose mean Kane energy is 1 eV or more lies 0.10 eV higher.", "The polarisations' onsets lie close together: their spread, from where one reaches 1 per μm to where all do, is 0.01 eV.", "Up to 11 eV, the mean ε₂, smoothed by 0.1 eV, has peaks of 2.3 at 4.3 eV, 2.9 at 5.7 eV and 5.4 at 7.9 eV.", "Spin–orbit coupling, which is left out, narrows the least direct gap by 0.09 eV, and may move the onsets by as much."]}, "run_times": {"this_property": ["HSE06 single point with band energies (10 atoms, 3×3×3 k-mesh, bands at 5 k-points): 37 s on 16 vCPUs (Intel Xeon).", "r²SCAN+rVV10 single point with independent-particle optics (10 atoms, 4×4×4 k-mesh, 105 bands, k·p interpolation between the k-points): 76 s on 4 vCPUs (Intel Xeon).", "r²SCAN+rVV10 single point with independent-particle optics (10 atoms, 4×4×4 k-mesh, 1 k-point for the optics, 28 empty bands): 93 s on 4 vCPUs (Intel Xeon).", "Together these used 21 vCPU-minutes."]}}